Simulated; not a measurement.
{"formula": "CaNiP4O12", "space_group": "C2/c", "property": "band gap", "method": {"name": "HSE06, without phonons or spin–orbit coupling", "program": "dft", "known_error": "In our tests on 44 magnetic insulators of 3d metals, HSE06 missed the measured gap, mostly an edge of absorption, by 0.7 eV on average, and was usually too wide."}, "notes": ["Excitations within a partly filled d shell can absorb light far below this gap.", "Coordinates of k are in the reciprocal axes of the conventional cell.", "The remaining notes are on the crystal's structure and ground state.", "r²SCAN+U can choose the wrong magnetic order, or give one to a crystal that really has none."], "values": {"band_gap_eV": 6.11, "gap_type": "direct", "valence_top_at": "zone-boundary point k = (1, 0, 0)", "conduction_bottom_at": "zone-boundary point k = (1, 0, 0)", "least_direct_gap_eV": 6.11, "sizes_of_the_largest_moments_within_atomic_spheres_μB": {"Ni": 1.76}}, "structure": {"cell": {"a": 12.15, "b": 8.711, "c": 9.785, "beta": 118.21}, "sites": [["Ca", "4e", 0, 0.5509, 0.25], ["Ni", "4c", 0.25, 0.25, 0], ["P", "8f", 0.0024, 0.2195, 0.4704], ["P", "8f", 0.1919, 0.0017, 0.6975], ["O", "8f", 0.0393, 0.3609, 0.4209], ["O", "8f", 0.0583, 0.2346, 0.9266], ["O", "8f", 0.0863, 0.1188, 0.1789], ["O", "8f", 0.1227, 0.1121, 0.5512], ["O", "8f", 0.2119, 0.4163, 0.8289], ["O", "8f", 0.2356, 0.0849, 0.845]], "relaxed_in": "r²SCAN+U (U = 2.4 eV on Ni)", "starting_structure": "a calculated one from the Materials Project"}, "ground_state": {"method": "r²SCAN+U", "program": "dft", "energy_above_hull_meV_per_atom": 2, "band_gap_eV": 4.89, "magnetic_order": "antiferromagnetic"}, "notes_on_the_results": {"notes": ["The conduction bands are as low at the zone-boundary point k = (1, 0, −0.5), to within 0.01 eV."]}, "run_times": {"this_property": ["HSE06 single point with band energies (36 atoms, 16 k-points, bands at 5 k-points, spin-polarised): 2.0 min on 16 vCPUs (AMD EPYC)."]}}